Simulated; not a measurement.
{"formula": "SrPtGa6", "space_group": "P4/mmm", "property": "relaxed structure and formation energy", "method": {"name": "r²SCAN", "program": "dft", "known_error": "On alloys and other crystals with few anions or none in our tests, it missed measured formation enthalpies by 0.05 eV per atom and volumes by 1.5% on average. Its competing phases and elements may have used one too. Put on one zero, their energies agreed within 0.13 meV per atom in nine of ten, but about one magnetic run in fifty ended in another state."}, "notes": ["A learned potential took the relaxation's first steps, and DFT finished it. No distortion of lower symmetry was looked for, except any that an order of spins or orbitals brings, so the crystal may be unstable against one.", "The values with spin–orbit coupling rest on a further run, with no atom moved. All the others leave it out.", "The hull is built from a list of measured and predicted phases of these elements, in the same method. Most of those were relaxed by a learned potential and then loosely by DFT, which in a few left the potential's cell as it was.", "In our tests the cohesive energies of 22 transition metals missed by 0.4 eV per atom on average, and a compound carries its elements' errors in proportion.", "The states at the Fermi level are averaged over about 0.1 eV.", "A label such as Ga1 counts that element's sites, in the structure's order.", "Our list of phases has no other structure of this formula, so none was compared."], "structure": {"cell": {"a": 4.375, "c": 8.112}, "sites": [["Sr", "1a", 0, 0, 0], ["Pt", "1b", 0, 0, 0.5], ["Ga", "2h", 0.5, 0.5, 0.1528], ["Ga", "4i", 0, 0.5, 0.3311]], "relaxed_in": "r²SCAN", "before_relaxation": {"source": "a calculated one from the Open Quantum Materials Database", "space_group": "P4/mmm", "cell": {"a": 4.433, "c": 8.191}, "sites": [["Sr", "1a", 0, 0, 0], ["Pt", "1b", 0, 0, 0.5], ["Ga", "2h", 0.5, 0.5, 0.1525], ["Ga", "4i", 0, 0.5, 0.331]]}}, "values": {"formation_energy_eV_per_atom": -0.553, "energy_above_hull_meV_per_atom": 0, "cohesive_energy_eV_per_atom": 3.62, "band_gap_eV": 0.0, "states_at_fermi_level_per_eV_per_atom": 0.26, "unenhanced_sommerfeld_coefficient_mJ_per_K2_per_mol_of_atoms": 0.61, "density_g_per_cm3": 7.5, "volume_Å3_per_atom": 19.41, "magnetic_order": "none", "formation_energy_with_spin_orbit_eV_per_atom": -0.548, "band_gap_with_spin_orbit_eV": 0.0, "states_at_fermi_level_with_spin_orbit_per_eV_per_atom": 0.26, "dimensions_of_bonding": 3, "is_polar": false, "nearest_neighbours_Å": {"Ga–Ga": 2.48, "Pt–Ga": 2.58, "Sr–Ga": 3.33}, "neighbours": {"Sr": "16 Ga (8 at 3.33 and 8 at 3.46 Å)", "Pt": "8 Ga at 2.58 Å [cube]", "Ga1": "5 Ga (1 at 2.48 and 4 at 2.62 Å) and 4 Sr at 3.33 Å", "Ga2": "2 Pt at 2.58 Å, 7 Ga (2 at 2.62, 1 at 2.74 and 4 at 3.09 Å) and 2 Sr at 3.46 Å"}, "lowest_mixture_of_other_formulas": [{"formula": "Sr2PtGa10", "space_group": "I4/mmm", "share_of_atoms": 0.812, "formation_energy_eV_per_atom": -0.524, "structure_is_by_analogy": true}, {"formula": "PtGa2", "space_group": "Fm-3m", "share_of_atoms": 0.188, "formation_energy_eV_per_atom": -0.63, "structure_is_from": "the Materials Project"}], "energy_above_that_mixture_meV_per_atom": -9}, "notes_on_the_results": {"notes": ["The formation energy is relative to fcc Sr (ferromagnetic in r²SCAN, unlike the real metal; the moments lower it by about 8 meV per atom), fcc Pt and α-Ga.", "The relaxed crystal is itself among the listed phases, one from OQMD.", "No moments survive from a start with parallel spins."]}, "run_times": {"relaxation_and_ground_state": ["The learned potential PET-MAD, first guess at the structure, which DFT may not use (8 atoms): 12 s on 4 vCPUs (AMD EPYC).", "r²SCAN single point, 4 runs (8 atoms): from 7 s (192 k-points, light settings) to 16 s (576 k-points) on 4 vCPUs (AMD EPYC), summing to 46 s.", "r²SCAN relaxation (8 atoms, 294 k-points, 6 steps): 22 s on 4 vCPUs (AMD EPYC).", "r²SCAN relaxation (8 atoms, 576 k-points, 5 steps): 12 s on 16 vCPUs (AMD EPYC).", "r²SCAN single point with band energies (8 atoms, 294 k-points, bands at 152 k-points): 17 s on 4 vCPUs (AMD EPYC).", "r²SCAN single point with density of states (8 atoms, 128 k-points, 1,024-point k-mesh for the density of states): 18 s on 4 vCPUs (AMD EPYC).", "r²SCAN+SOC single point with density of states (8 atoms, 128 k-points, 1,024-point k-mesh for the density of states): 20 s on 16 vCPUs (AMD EPYC).", "Together these used 16 vCPU-minutes."]}}